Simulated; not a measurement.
{"formula": "LaNiSi2", "space_group": "Cmcm", "property": "vacancy", "of": {"defect": "Ni vacancy", "charge": 0}, "method": {"name": "r²SCAN supercell, relaxed in a fixed cell", "program": "dft", "known_error": "In 25 pure metals the vacancy's energy was 0.3 eV from the measured one on average and up to 1.1 eV off; no alloy or metallic compound was checked, and of magnetic compounds only two oxides, whose O vacancies were 0.3 and 0.9 eV too high."}, "notes": ["It is in a supercell of 48 atoms that repeats every 9.4 Å.", "In the compound the chemical potential of Ni is at most its element's, and wherever it is lower, the vacancy costs less by as much."], "values": {"formation_energy_with_its_atom_put_in_its_element_eV": 2.03, "the_same_with_no_atom_moved_eV": 2.27, "element_as": "ferromagnetic fcc Ni (space group Fm-3m)", "change_of_net_moment_muB": 0.0}, "structure": {"cell": {"a": 4.229, "b": 16.627, "c": 4.095}, "sites": [["La", "4c", 0, 0.108, 0.25], ["Ni", "4c", 0, 0.3177, 0.25], ["Si", "4c", 0, 0.4591, 0.25], ["Si", "4c", 0, 0.75, 0.25]], "relaxed_in": "r²SCAN", "starting_structure": "a calculated one from the Materials Project"}, "ground_state": {"method": "r²SCAN", "program": "dft", "energy_above_hull_meV_per_atom": 0, "magnetic_order": "none"}, "notes_on_the_results": {"notes": ["Relaxing moves the nearest atoms: 5 Si by 0.09 to 0.23 Å outwards.", "A learned potential (PET-OMat) gave DFT its first guess, and found no other low minimum by pushing the atoms around this vacancy."]}, "run_times": {"this_property": ["The learned potential PET-OMat, relaxations of a supercell with a vacancy (47 atoms, 1 defect position): 29 s on 16 vCPUs (AMD EPYC).", "r²SCAN relaxation in a fixed cell, 2 runs (3×3×3 k-mesh): 59 s (48 atoms, 4 steps) and 72 s (47 atoms, 5 steps) on 16 vCPUs (AMD EPYC).", "r²SCAN single point, 5 runs: from 22 s (8 atoms, 1,080 k-points) to 4.5 min (47 atoms, 180 k-points) on 16 vCPUs (AMD EPYC), summing to 8.2 min.", "r²SCAN single point (8 atoms, 162 k-points): 15 s on 4 vCPUs (AMD EPYC).", "Together these used 2.9 vCPU-hours.", "Its runs, timed or not, include those on the perfect crystal, but not any shared ones behind its element's energy."]}}